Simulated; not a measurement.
{"material": "amorphous SiO₂/largely crystalline HfO₂ with an oxide layer of 75% Pm and 25% W", "family": "dipole layers between amorphous silica and largely crystalline hafnia", "design": {"dopant": "W", "codopant": "Pm", "share": 75}, "added_cations_1e14_per_cm2": {"Pm": 5.44, "W": 1.81}, "method": "Learned potentials made this structure. NEP89 quenched the two films, and PET-MAD relaxed them, and then, with every mass set to 25 u, melted the middle of the stack at 5000 K, held it at 3200 K for 4.5 ps, cooled it to 1400 K in 9 ps and then to 100 K, and relaxed it. r²SCAN in our DFT code at 500 eV (PAW, Γ point, dipole correction) then relaxed it for up to 12 steps, towards 0.12 eV/Å. Atoms tagged 0 stayed where the potentials put them, and those tagged 2 moved as one body. The undoped stacks' and crystalline oxides' values were calculated beforehand in our DFT code, with the same PAW files. A threshold shift is the vacuum step of a blank, which is the same stack with a layer of HfO₂, less this stack's. The learned potential is poor for open 4f shells, so it melted La in place of Pm, and only the DFT relaxation tells the two apart. There Pm is trivalent, with its 4f electrons held in the core, so their levels are left out of the gap.", "check_against_measurements": "This method missed its check: for six elements, differences between mean shifts were 0.32 V off, where 0.25 was allowed and predicting no change gives 0.44. That supports a large change's direction, and not its size. The other quantities are unchecked. No measured shift was compared for Pm. No measured shift was compared for W.", "limits": "There is no silicon channel, gate metal or fixed charge, and the layer was put at the interface by hand. The potentials have no explicit long-range electrostatics. PET-MAD's energies favour large dipoles more than r²SCAN's do, so it probably exaggerates differences between layers. The slab's free faces can set its gap. The melt's height is fixed by an assumed volume for each oxide, which the added thickness mostly repeats.", "note": "This is one small glass. Its step scatters from glass to glass by 0.6 to 1.2 V, depending on the layer, so only the mean of many is a prediction. A state's shares are as our DFT code divides it among the atoms, and another division would give other shares.", "caution": "Some of these results are doubtful; see the notes after them.", "zero_of_the_shifts": "The blank only adds HfO₂ to HfO₂, which should shift nothing, yet its vacuum step lies 0.26 ± 0.05 V from that of the stack with no layer, for an unknown cause. So the zero of these shifts is unsure by about that much, and those from the blank were mostly more negative than the measured ones.", "threshold_shift_of_all_cells_V": {"mean": -0.418, "standard_error": 0.075, "cells": 128, "mean_from_the_stack_with_no_layer": -0.153}, "r2SCAN": {"vacuum_step_hafnia_less_silica_eV": -0.422, "slab_gap_eV": 3.63, "highest_filled_state_shares": {"O": 0.95, "Si": 0.0, "Hf": 0.03, "W": 0.0, "Pm": 0.01}, "lowest_empty_state_shares": {"O": 0.38, "Si": 0.01, "Hf": 0.01, "W": 0.53, "Pm": 0.08}, "threshold_shift_V": -0.943, "largest_force_left_eV_per_angstrom": 0.105, "dopants": {"Pm": {"effective_coordination_number": 5.22, "oxygen_bond_angstrom": 2.34, "share_of_its_oxygens_on_Si": 0.32, "share_of_its_oxygens_on_Hf": 0.48}, "W": {"effective_coordination_number": 4.36, "oxygen_bond_angstrom": 1.823, "share_of_its_oxygens_on_Si": 0.11, "share_of_its_oxygens_on_Hf": 0.33}}, "Si_O_Si_bridges": 44, "oxygens_on_one_Si": 8, "O_O_bonds": 0}, "structure_from_the_learned_potentials": {"cell_angstrom": [10.5, 10.5, 30.0], "elements": "O O O O O Si Si O Si Si Si Si O O O O O O Si O O O Si O Si Si O Si Si O O O O O O Si O O O O Si O O O O Si Si Si O O O Si Si Si O O O O O O O Si O O O Si O O Si Si O O Hf O O O Hf Hf O O O O Hf O O Hf O O Hf O Hf O O O Hf O O O O O Hf Hf O O O O O O O Hf O O O O O O O Hf Hf Hf Hf O O O O O Hf O O Hf Hf O O Hf Hf O O Hf Hf O Hf Hf O O O O W O Pm W O Pm O Pm O O Pm O O Pm O O Pm O O O O", "tags": "00011101110100101100001110110011101000110001010010101100001001111000111112211211212111211122221112222112222221121112112221112222221211211211122111111111111111111111111", "positions_angstrom": [[0.65, 7.372, 8.785], [7.923, 1.244, 9.014], [8.606, 9.774, 6.0], [2.263, 2.395, 13.024], [3.613, 10.424, 13.482], [7.918, 6.83, 10.147], [7.054, 9.508, 6.443], [6.689, 7.235, 11.101], [7.945, 2.835, 9.357], [5.409, 6.721, 11.964], [3.577, 5.791, 7.376], [4.231, 8.924, 13.887], [9.646, 9.429, 8.308], [1.666, 3.479, 5.448], [8.94, 8.093, 10.307], [0.365, 2.667, 7.547], [0.038, 4.03, 12.281], [4.484, 5.878, 10.923], [6.63, 6.561, 7.178], [2.725, 1.775, 7.07], [2.504, 6.864, 6.776], [7.392, 6.573, 8.623], [3.317, 1.222, 12.527], [0.101, 0.978, 11.456], [7.264, 4.99, 13.795], [6.426, 0.661, 8.751], [5.496, 0.813, 10.061], [9.145, 4.233, 11.53], [10.016, 9.482, 6.74], [9.395, 3.806, 5.676], [9.121, 3.08, 10.406], [8.82, 5.612, 10.725], [5.388, 9.186, 14.963], [0.58, 0.2, 6.557], [4.688, 2.04, 12.102], [1.262, 1.297, 7.56], [8.175, 3.65, 7.989], [7.003, 2.709, 5.749], [6.569, 3.151, 10.208], [4.078, 3.357, 9.915], [0.353, 3.848, 6.4], [1.536, 0.612, 8.988], [5.041, 6.431, 7.467], [2.703, 0.531, 11.201], [3.737, 4.37, 6.63], [3.042, 7.12, 16.003], [5.783, 1.675, 6.059], [3.136, 2.977, 6.065], [7.99, 4.097, 12.644], [4.432, 2.27, 5.332], [6.807, 0.477, 16.6], [7.929, 3.869, 6.402], [3.436, 4.831, 10.244], [1.242, 0.298, 10.562], [6.676, 9.743, 8.016], [6.801, 7.912, 6.274], [5.627, 1.62, 7.693], [6.175, 0.134, 5.617], [4.68, 8.04, 12.572], [0.434, 5.36, 7.017], [0.163, 8.031, 6.323], [10.278, 8.519, 9.486], [0.745, 9.222, 10.564], [5.966, 5.763, 13.145], [4.008, 5.805, 16.077], [0.928, 6.899, 7.23], [2.892, 5.455, 8.807], [7.207, 5.324, 6.292], [5.18, 2.359, 10.58], [1.615, 3.906, 12.701], [2.319, 4.565, 11.378], [1.648, 4.724, 14.073], [10.292, 2.724, 19.327], [1.544, 0.194, 22.656], [10.288, 8.3, 24.666], [6.764, 6.593, 20.993], [6.8, 7.854, 19.286], [3.291, 1.611, 23.139], [1.591, 6.434, 16.171], [10.328, 1.368, 20.985], [6.792, 0.241, 24.61], [0.879, 9.599, 18.362], [10.289, 6.859, 23.142], [3.112, 9.344, 20.435], [8.63, 1.36, 19.078], [8.609, 5.237, 20.574], [5.04, 7.974, 22.852], [10.294, 6.588, 20.951], [1.415, 10.468, 20.541], [5.072, 1.293, 18.986], [5.04, 9.447, 24.24], [8.551, 5.446, 22.656], [3.29, 0.242, 24.612], [8.537, 7.972, 22.854], [3.369, 2.666, 19.271], [3.317, 1.338, 20.969], [5.156, 3.868, 18.943], [6.786, 8.3, 24.668], [5.04, 2.725, 22.848], [6.792, 5.49, 24.611], [5.04, 4.197, 24.239], [1.535, 5.358, 20.505], [0.198, 2.343, 17.176], [10.293, 5.491, 24.616], [3.29, 5.492, 24.614], [3.291, 8.302, 24.666], [8.551, 0.194, 22.656], [1.543, 5.444, 22.656], [10.292, 0.24, 24.614], [10.121, 7.854, 18.863], [6.709, 7.436, 17.246], [8.541, 2.723, 22.854], [3.324, 6.62, 20.985], [10.268, 9.276, 20.579], [1.545, 6.902, 19.064], [1.54, 7.972, 22.855], [8.394, 9.131, 18.787], [3.423, 7.776, 19.213], [3.289, 6.862, 23.141], [6.788, 6.861, 23.142], [1.541, 9.447, 24.241], [3.391, 2.543, 17.262], [6.847, 4.051, 20.784], [6.937, 2.954, 17.159], [5.045, 0.198, 22.655], [10.292, 3.05, 24.663], [8.541, 9.446, 24.241], [6.789, 3.051, 24.665], [1.543, 2.722, 22.852], [1.543, 4.196, 24.241], [8.53, 10.42, 20.491], [3.293, 3.05, 24.665], [6.794, 9.328, 20.78], [5.083, 5.162, 20.592], [6.79, 1.613, 23.14], [8.5, 6.58, 19.086], [8.616, 3.869, 19.002], [8.544, 4.196, 24.24], [5.05, 10.478, 20.528], [6.771, 1.339, 20.956], [6.911, 2.63, 19.289], [10.292, 1.609, 23.139], [5.042, 5.447, 22.654], [1.561, 4.0, 18.86], [5.039, 6.496, 19.034], [3.036, 8.01, 14.596], [0.695, 0.536, 17.158], [2.073, 0.392, 16.092], [8.958, 10.493, 12.586], [6.758, 1.996, 15.552], [3.343, 8.198, 17.185], [7.898, 8.912, 16.041], [3.297, 4.124, 20.717], [10.412, 6.912, 14.714], [5.096, 9.127, 18.922], [9.787, 7.658, 16.839], [4.414, 0.051, 16.847], [9.318, 8.867, 13.882], [6.683, 3.927, 14.872], [2.048, 4.019, 16.338], [10.38, 4.091, 20.809], [5.077, 1.764, 15.146], [6.034, 5.284, 16.958], [8.239, 6.01, 14.569], [1.559, 1.351, 19.028], [9.83, 10.455, 16.243], [7.893, 1.39, 14.261]]}, "structure_after_r2SCAN": {"cell_angstrom": [10.5, 10.5, 30.0], "elements": "O O O O O Si Si O Si Si Si Si O O O O O O Si O O O Si O Si Si O Si Si O O O O O O Si O O O O Si O O O O Si Si Si O O O Si Si Si O O O O O O O Si O O O Si O O Si Si O O Hf O O O Hf Hf O O O O Hf O O Hf O O Hf O Hf O O O Hf O O O O O Hf Hf O O O O O O O Hf O O O O O O O Hf Hf Hf Hf O O O O O Hf O O Hf Hf O O Hf Hf O O Hf Hf O Hf Hf O O O O W O Pm W O Pm O Pm O O Pm O O Pm O O Pm O O O O", "tags": "00011101110100101100001110110011101000110001010010101100001001111000111112211211212111211122221112222112222221121112112221112222221211211211122111111111111111111111111", "positions_angstrom": [[0.65, 7.372, 8.785], [7.923, 1.244, 9.014], [8.606, 9.774, 6.0], [2.282, 2.492, 12.999], [3.65, 10.548, 13.436], [7.978, 6.846, 10.113], [7.054, 9.508, 6.443], [6.738, 7.254, 11.028], [7.959, 2.833, 9.352], [5.437, 6.856, 11.9], [3.577, 5.791, 7.376], [4.334, 9.079, 13.78], [9.646, 9.429, 8.308], [1.666, 3.479, 5.448], [8.987, 8.105, 10.302], [0.365, 2.667, 7.547], [0.029, 4.013, 12.258], [4.471, 5.975, 10.924], [6.63, 6.561, 7.178], [2.725, 1.775, 7.07], [2.504, 6.864, 6.776], [7.392, 6.573, 8.623], [3.341, 1.336, 12.501], [0.138, 1.006, 11.443], [7.304, 5.151, 13.679], [6.426, 0.661, 8.751], [5.49, 0.849, 10.051], [9.168, 4.27, 11.478], [10.016, 9.482, 6.74], [9.395, 3.806, 5.676], [9.137, 3.077, 10.391], [8.917, 5.627, 10.617], [5.476, 9.39, 14.864], [0.58, 0.2, 6.557], [4.723, 2.134, 12.081], [1.262, 1.297, 7.56], [8.175, 3.65, 7.989], [7.003, 2.709, 5.749], [6.591, 3.172, 10.187], [4.113, 3.43, 9.902], [0.353, 3.848, 6.4], [1.536, 0.612, 8.988], [5.041, 6.431, 7.467], [2.735, 0.633, 11.172], [3.737, 4.37, 6.63], [3.078, 7.328, 15.843], [5.783, 1.675, 6.059], [3.136, 2.977, 6.065], [7.937, 4.213, 12.512], [4.432, 2.27, 5.332], [6.871, 0.737, 16.477], [7.929, 3.869, 6.402], [3.453, 4.891, 10.252], [1.279, 0.318, 10.568], [6.676, 9.743, 8.016], [6.801, 7.912, 6.274], [5.627, 1.62, 7.693], [6.175, 0.134, 5.617], [4.805, 8.256, 12.432], [0.434, 5.36, 7.017], [0.163, 8.031, 6.323], [10.314, 8.544, 9.493], [0.814, 9.239, 10.542], [5.995, 5.972, 13.129], [4.022, 6.0, 15.997], [0.928, 6.899, 7.23], [2.892, 5.455, 8.807], [7.207, 5.324, 6.292], [5.193, 2.408, 10.554], [1.61, 3.983, 12.674], [2.305, 4.626, 11.344], [1.63, 4.856, 14.002], [10.399, 3.051, 19.079], [1.649, 0.524, 22.398], [10.394, 8.629, 24.408], [6.855, 6.908, 20.739], [6.894, 8.138, 19.028], [3.396, 1.94, 22.882], [1.623, 6.668, 16.013], [10.441, 1.701, 20.729], [6.898, 0.571, 24.353], [0.951, 9.928, 18.144], [10.394, 7.189, 22.885], [3.206, 9.677, 20.164], [8.746, 1.672, 18.829], [8.709, 5.542, 20.332], [5.145, 8.304, 22.594], [10.402, 6.92, 20.694], [1.506, 10.798, 20.296], [5.155, 1.585, 18.722], [5.146, 9.777, 23.983], [8.657, 5.775, 22.399], [3.396, 0.571, 24.354], [8.643, 8.301, 22.597], [3.484, 2.973, 19.003], [3.419, 1.66, 20.712], [5.276, 4.19, 18.706], [6.892, 8.63, 24.411], [5.145, 3.055, 22.591], [6.897, 5.82, 24.354], [5.146, 4.526, 23.982], [1.644, 5.674, 20.254], [0.346, 2.666, 16.916], [10.399, 5.82, 24.358], [3.396, 5.822, 24.356], [3.397, 8.631, 24.409], [8.657, 0.524, 22.399], [1.648, 5.774, 22.399], [10.398, 0.569, 24.356], [10.229, 8.161, 18.692], [6.839, 7.636, 17.009], [8.646, 3.052, 22.596], [3.438, 6.947, 20.734], [10.349, 9.6, 20.353], [1.649, 7.228, 18.833], [1.645, 8.302, 22.598], [8.476, 9.445, 18.522], [3.526, 8.088, 18.975], [3.394, 7.191, 22.883], [6.893, 7.191, 22.885], [1.646, 9.776, 23.984], [3.495, 2.858, 17.028], [6.951, 4.363, 20.553], [6.996, 3.245, 16.981], [5.151, 0.528, 22.398], [10.398, 3.379, 24.406], [8.646, 9.775, 23.984], [6.894, 3.381, 24.407], [1.649, 3.052, 22.594], [1.648, 4.525, 23.983], [8.612, 10.732, 20.238], [3.398, 3.38, 24.408], [6.88, 9.637, 20.512], [5.182, 5.48, 20.351], [6.895, 1.942, 22.883], [8.612, 6.901, 18.876], [8.718, 4.184, 18.759], [8.649, 4.526, 23.983], [5.14, 10.789, 20.268], [6.87, 1.646, 20.698], [7.018, 2.942, 19.066], [10.397, 1.939, 22.882], [5.147, 5.776, 22.397], [1.646, 4.336, 18.607], [5.135, 6.798, 18.78], [3.146, 8.115, 14.398], [0.821, 0.844, 16.921], [2.23, 0.627, 15.908], [9.022, 10.771, 12.719], [6.786, 2.241, 15.418], [3.412, 8.481, 16.949], [8.02, 9.242, 15.997], [3.396, 4.448, 20.451], [10.367, 7.154, 14.671], [5.188, 9.434, 18.644], [9.851, 7.971, 16.668], [4.515, 0.261, 16.642], [9.233, 9.025, 13.909], [6.649, 4.157, 14.771], [2.087, 4.322, 16.205], [10.488, 4.416, 20.558], [5.126, 1.933, 14.98], [6.034, 5.534, 16.8], [8.399, 6.084, 14.377], [1.664, 1.667, 18.77], [9.959, 10.784, 15.973], [7.947, 1.684, 14.12]]}, "notes_on_the_results": {"known_limit": "Where our DFT code holds a lanthanide's 4f shell in the core, it uses pslibrary's PAW files with an added f projector. That projector was set by agreement with VASP, so a repeat in VASP isn't wholly independent. "}, "run_times": ["melt and quench of 2 cells with the learned potential PET-MAD, 64 runs (167 atoms): 3,200 to 5,192 s each on 4 vCPUs (AMD EPYC, Intel Xeon).", "r²SCAN relaxation in our DFT code, 128 runs (167 atoms): 168 to 844 s each on 16 vCPUs (AMD EPYC, Intel Xeon).", "HSE06 single point in our DFT code, 4 runs (167 atoms): 476 to 1,114 s each on 16 vCPUs (AMD EPYC, Intel Xeon)."]}